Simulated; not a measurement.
{"formula": "Zr3CoAu", "space_group": "C2/m", "property": "magnetic ground state among collinear orders", "method": {"name": "r²SCAN", "program": "dft", "known_error": "On metals of V to Ni other than oxides and halides in our tests, it told rightly whether a magnet has a net moment or is an antiferromagnet in 82 of 96, made strong magnets' net moments 14% too large on average, and gave moments to 13 of 22 that have no magnetic order. Its competing phases and elements may have used any of our builds. Put on one zero, their energies agreed within 0.13 meV per atom in nine of ten, but about one magnetic run in fifty ended in another state."}, "notes": ["The values leave out spin–orbit coupling.", "r²SCAN puts the magnetic metals Cr, Fe and Co too low in energy beside many of their compounds, so one that has been made can seem unstable, most of all where that element is among its competing phases."], "structure": {"cell": {"a": 9.205, "b": 6.16, "c": 7.801, "beta": 116.38}, "sites": [["Zr", "4i", 0.0259, 0, 0.224], ["Zr", "4i", 0.2928, 0, 0.6993], ["Zr", "4i", 0.3094, 0, 0.1159], ["Co", "4g", 0, 0.2983, 0], ["Au", "4h", 0, 0.2807, 0.5]], "relaxed_in": "r²SCAN", "starting_structure": "a calculated one from the Alexandria database"}, "values": {"magnetic_order": "none", "kind_of_order_is_decided_in_this_method": true, "net_moment_μB_per_formula_unit": 0.0}, "ground_state": {"method": "r²SCAN", "program": "dft", "energy_above_hull_meV_per_atom": 132}, "notes_on_the_results": {"notes": ["No lower state came from starting with parallel or opposed spins."]}}